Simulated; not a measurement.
{"formula": "Cu3AsS3", "space_group": "C2/c", "property": "spin–orbit splittings at the band edges", "method": {"name": "r²SCAN with spin–orbit coupling", "program": "dft", "known_error": "In our tests on 11 semiconductors with no atom heavier than tellurium, r²SCAN's split-off energies were typically 5% under the measured ones (in Carrier and Wei, arXiv:cond-mat/0403409), while its gaps are usually too narrow, and its spin splittings have had only one test against measurement (Sakano et al., arXiv:1205.3005)."}, "notes": ["The bands, and so the gap, were made self-consistent with spin–orbit coupling, with no atom moved.", "The crystal has an inversion, which with time reversal keeps every level twofold, so no band's spins are split.", "Coordinates of k are in the reciprocal axes of the conventional cell.", "The remaining notes are on the crystal's structure and ground state.", "r²SCAN puts Cu's and Ag's filled d levels too high, so such a compound's gap is typically 0.6 to 1.1 eV too narrow, and can close."], "caution": "The crystal's structure or ground state is in some doubt; see the notes after the results.", "structure": {"cell": {"a": 11.454, "b": 6.067, "c": 15.044, "beta": 108.65}, "sites": [["Cu", "8f", 0.0656, 0.1027, 0.4391], ["Cu", "8f", 0.1114, 0.0098, 0.7031], ["Cu", "8f", 0.1354, 0.4986, 0.8889], ["As", "8f", 0.1673, 0.4677, 0.067], ["S", "8f", 0.0604, 0.3551, 0.1641], ["S", "8f", 0.1367, 0.1338, 0.8476], ["S", "8f", 0.1761, 0.1528, 0.5902]], "relaxed_in": "r²SCAN", "starting_structure": "a guess, made by putting other elements into another crystal's structure, and relaxing or resizing it with learned potentials"}, "values": {"r²SCAN_gap_without_the_coupling_eV": 1.04, "r²SCAN_gap_with_the_coupling_eV": 1.03, "valence_top_at": "near k = (0.08, 0, −0.33)", "conduction_bottom_at": "near k = (0, 0.64, 0)", "valence_spin_splitting_meV": 0, "valence_spin_splitting_coefficient_α_eV_Å": 0, "conduction_spin_splitting_meV": 0, "conduction_spin_splitting_coefficient_α_eV_Å": 0}, "measured": ["Measured on Cu3AsS3 (I-43m): band gap 1.0 eV (approximate).", "Measured on Cu3AsS3 (phase not stated): band gap 1.0 eV."], "ground_state": {"method": "r²SCAN", "program": "dft", "energy_above_hull_meV_per_atom": 57, "magnetic_order": "none"}, "notes_on_the_results": {"notes": ["Without the coupling, neither edge is a threefold level that lies clear of the other bands, so no split-off energy is given.", "The remaining notes are on the crystal's structure and ground state.", "Another structure of this formula, one from the Materials Project in space group I-43m, lies 6 meV per atom below the crystal."]}, "run_times": {"this_property": ["r²SCAN+SOC single point with band energies (28 atoms, 24 k-points, with a search for the band edges over many further k-points): 42 s on 16 vCPUs (Intel Xeon)."]}}